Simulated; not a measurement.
{"formula": "Yb2Fe3O7", "space_group": "Cmc2_1", "property": "a calculation that gave no result", "of": {"calculation": "small strains"}, "method": {"name": "small strains, for the crystal as relaxed in r²SCAN+U (U = 2.5 eV on Fe)", "program": "The DFT code for the ground state"}, "notes": ["The remaining notes are on the crystal's structure and ground state.", "The crystal's structure is within 0.1 Å of space group P6_3/mmc.", "r²SCAN binds trivalent Yb too weakly, by about 0.6 eV for each Yb atom beyond its usual error, and divalent YbCl₂ by 0.4, in our tests against measurement. It also puts Yb's filled 4f levels too high, which narrows the gap of a compound of divalent Yb or closes it.", "r²SCAN+U can choose the wrong magnetic order, or give one to a crystal that really has none.", "With a U, an order of the d orbitals can distort a crystal far more than it really does."], "caution": "The crystal's structure or ground state is in some doubt; see the notes after the results.", "structure": {"cell": {"a": 3.471, "b": 6.019, "c": 28.428}, "sites": [["Yb", "4a", 0, 0.1663, 0], ["Yb", "4a", 0, 0.1662, 0.2048], ["Fe", "4a", 0, 0.1649, 0.3945], ["Fe", "4a", 0, 0.1686, 0.8103], ["Fe", "4a", 0, 0.4996, 0.1024], ["O", "4a", 0, 0.1628, 0.3194], ["O", "4a", 0, 0.1664, 0.1025], ["O", "4a", 0, 0.1671, 0.4616], ["O", "4a", 0, 0.167, 0.7433], ["O", "4a", 0, 0.1702, 0.8851], ["O", "4a", 0, 0.4994, 0.171], ["O", "4a", 0, 0.4996, 0.0339]], "relaxed_in": "r²SCAN+U (U = 2.5 eV on Fe)", "starting_structure": "a calculated one from the Materials Project"}, "ground_state": {"method": "r²SCAN+U", "program": "dft", "energy_above_hull_meV_per_atom": 36, "magnetic_order": "ferrimagnetic", "kind_of_order_is_decided_in_this_method": false}, "notes_on_the_results": {"notes": ["A strained cell's electrons did not reach self-consistency.", "The remaining notes are on the crystal's structure and ground state.", "The crystal's relaxation began in space group P6_3/mmc with 24 atoms in the primitive cell, and didn't keep that symmetry.", "One compound that might be among its lowest competing phases, Yb₄Fe₉O₁₇ (structure by analogy, space group C2, with 30 atoms in its primitive cell), went uncalculated, so the energy above the hull may be too low.", "Another structure of this formula, one from the Materials Project in space group Pmma, lies 18 meV per atom below the crystal.", "The lowest calculated mixture of competing phases rests on the fitted energy of Fe, with which that metal's compounds are usually off by 0.1 eV for each of its atoms, and seldom by over 0.3. Alloys and other metal-rich compounds of Fe are left out in r²SCAN+U, and one of them might lower the mixture.", "The magnetic order is undecided, since a search that included doubled cells couldn't be completed, and an order in one may lie lower. Within the cell too, the lowest states are too close to rank with confidence.", "The crystal comes out as a metal with its U, which suits insulators: a U favours moments, and an order of charges or orbitals that would open a gap can be missed."]}, "run_times": {"this_calculation": ["r²SCAN+U relaxation in a fixed cell for the elastic constants, with its SCF unconverged, 7 runs (24 atoms, 578 k-points, spin-polarised): 22 to 35 min each on 16 vCPUs, summing to 3.4 h."]}}